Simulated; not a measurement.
{"case": "Ga in place of Ge or Si at the interface of Ge on Si(111)", "method": "The results below are calculated by density functional theory, and not measured. Each follows the name of its functional. The learned potential PET-MAD relaxed 172 starting structures. From its lowest and displacements of the best, r²SCAN in our DFT code (PAW, 500 eV, Gaussian smearing of 0.1 eV) relaxed 20 to 0.02 eV/Å on a shifted 3×3 k-mesh, and gave the listed sites' values on 9×9. The cell keeps the clean superlattice's size. HSE06, also in our DFT code, ran on the whole cell at r²SCAN's structures. Its value is its difference from r²SCAN on 3×3, added to r²SCAN's. Taking that on 2×2 instead moves the energies and shifts that are given by up to 0.01 eV. Band edges are the bulk crystal's in the same functional, placed in the cell by the potential at its atoms. A site has spin only where a moment is given. Nothing has spin–orbit coupling.", "check_against_measurements": "Eight partition energies, of B, P and As between Si or Ge and SiGe and of Be and Zn at junctions on GaAs and InP, were compared with values worked out from measured concentrations, after scaling to the measured alloy where that differed. r²SCAN had the preferred side right in all eight and missed them by 0.05 eV (root mean square), and HSE06 by 0.07 eV, against 0.12 eV for guessing no preference. Arsenic was tested only against Ge, and the values on Si are means over two ordered alloys, of which that with 25% Ge gave P no preference. No measurement tested the segregation energies to the interface itself, the shifts, the offsets, any interstitial, any other dopant or host, or any other sort of junction.", "numerical_checks": "In 13 cases at such junctions, r²SCAN single points in VASP came within 0.02 eV of our DFT code's for one segregation energy each and any shift, and a finer k-mesh moved those by up to 0.02 eV. A longer search found no lower site for that energy. In eight more, with Li, Na, Cu, Br, Tl, Pb, Sc and Cd, r²SCAN in VASP came within 0.03 eV.", "limits": "This is one ordered interface at 0 K, with one dopant atom in each cell. It has no steps, dislocations, vacancies, clusters or second phases, which can dominate a real sample, and nothing tests whether so much of the dopant would dissolve.", "interface": "Calculated figures here are r²SCAN's, unless another method is named. The cell is a coherent (111) superlattice of 28 Å of Si and 30 Å of Ge, in the diamond structure, at r²SCAN's lattice constant of Si (a = 5.444 Å). The Ge is compressed by 4.1% in the plane. The interfaces lie between bilayers. In r²SCAN the clean cell has a gap of only 0.11 eV on a k-mesh through Γ, so a small shift of the bands can move charge between the layers. The atoms and the period were relaxed in r²SCAN from the ideal lattice's sites. No intermixed or stepped interface was tried, and there are no dislocations.", "definitions": "The segregation energy is that of the cell with Ga on the lowest site found at the interface, less that with it on the lowest found in one side's interior, both in place of Ge or Si. It is negative where the dopant prefers the interface, which reaches from about 4.5 Å under the boundary to 3.3 Å over it. The boundary is the height at which Si, below, meets Ge. The energies in sites count from that lowest site at the interface. Every cell is neutral and has one dopant, so in an interior too the dopants form a sheet. Its carriers can pass to the other side, 1 to 2 nm away, so that reference isn't a bulk crystal's at a set Fermi level. The shift is the rise that the dopant gives to the bands of Ge against those of Si, from the electrostatic potential at each side's deep atoms, followed along its slope to the boundary. Only one of the cell's two interfaces is doped. An offset is the edge of Ge less that of Si. Ga was also tried as an interstitial, with DFT only where the potential put that near the lowest. Sites that replace different atoms are compared at the chemical potentials that the crystals Si and Ge set.", "warnings": ["There is no value at a lower density, so how far the results are from a lone dopant's is untested."], "dopant_density_in_1e14_per_cm2": 1.95, "segregation_energy_eV": {"from the interior of Si": {"r2SCAN": -0.49, "HSE06": -0.53}, "from the interior of Ge": {"r2SCAN": 0.08, "HSE06": 0.08}}, "band_offset_shift_eV": {"r2SCAN": null, "HSE06": null}, "lowest_site_at_the_interface": {"relaxed_in": "r2SCAN", "place": "the second atomic layer of Ge", "sort": "in place of Ge", "height_over_the_boundary_A": 2.1, "neighbours": "4 Ge at 2.37 to 2.40 Å", "replaces_atom": 77}, "partition_energy_eV": {"inside Ge less inside Si": {"r2SCAN": -0.56, "HSE06": -0.61}}, "band_offsets_eV": {"r2SCAN": {"clean": {"valence": 0.84, "conduction": 0.27}}, "HSE06": {"clean": {"valence": 0.95, "conduction": 0.35}}}, "sites": [{"relaxed_in": "r2SCAN", "place": "the interior of Si", "sort": "in place of Si", "height_over_the_boundary_A": -14.6, "neighbours": "4 Si at 2.36 to 2.39 Å", "replaces_atom": 33, "counts_as_the_interface": false, "energy_eV": {"r2SCAN": 0.49, "HSE06": 0.53}}, {"relaxed_in": "r2SCAN", "place": "the sixth atomic layer of Si", "sort": "in place of Si", "height_over_the_boundary_A": -8.3, "neighbours": "4 Si at 2.36 to 2.39 Å", "replaces_atom": 49, "counts_as_the_interface": false, "energy_eV": {"r2SCAN": 0.47}}, {"relaxed_in": "r2SCAN", "place": "the third atomic layer of Si", "sort": "in place of Si", "height_over_the_boundary_A": -4.3, "neighbours": "4 Si at 2.35 to 2.39 Å", "replaces_atom": 61, "counts_as_the_interface": true, "energy_eV": {"r2SCAN": 0.41}, "band_offset_shift_eV": {"r2SCAN": null}}, {"relaxed_in": "r2SCAN", "place": "the second atomic layer of Si", "sort": "in place of Si", "height_over_the_boundary_A": -2.0, "neighbours": "4 Si at 2.36 to 2.38 Å", "replaces_atom": 65, "counts_as_the_interface": true, "energy_eV": {"r2SCAN": 0.32}, "band_offset_shift_eV": {"r2SCAN": null}}, {"relaxed_in": "r2SCAN", "place": "the first atomic layer of Si", "sort": "in place of Si", "height_over_the_boundary_A": -1.2, "neighbours": "3 Si at 2.35 to 2.37 Å and 1 Ge at 2.41 Å", "replaces_atom": 69, "counts_as_the_interface": true, "energy_eV": {"r2SCAN": 0.22}, "band_offset_shift_eV": {"r2SCAN": null}}, {"relaxed_in": "r2SCAN", "place": "the first atomic layer of Ge", "sort": "in place of Ge", "height_over_the_boundary_A": 1.1, "neighbours": "1 Si at 2.37 Å and 3 Ge at 2.38 to 2.39 Å", "replaces_atom": 73, "counts_as_the_interface": true, "energy_eV": {"r2SCAN": 0.06, "HSE06": 0.06}, "band_offset_shift_eV": {"r2SCAN": null, "HSE06": null}}, {"relaxed_in": "r2SCAN", "place": "the second atomic layer of Ge", "sort": "in place of Ge", "height_over_the_boundary_A": 2.1, "neighbours": "4 Ge at 2.37 to 2.40 Å", "replaces_atom": 77, "counts_as_the_interface": true, "energy_eV": {"r2SCAN": 0.0, "HSE06": 0.0}, "band_offset_shift_eV": {"r2SCAN": null, "HSE06": null}}, {"relaxed_in": "r2SCAN", "place": "the interior of Ge", "sort": "in place of Ge", "height_over_the_boundary_A": 14.5, "neighbours": "4 Ge at 2.36 to 2.41 Å", "replaces_atom": 105, "counts_as_the_interface": false, "energy_eV": {"r2SCAN": -0.08, "HSE06": -0.08}}], "change_in_an_electrons_potential_energy": {"about": "In r²SCAN, with the dopant on that lowest site: the median over the other atoms in slices of 4 Å, against the deep atoms of Si.", "height_over_the_boundary_A": [-27, -22, -17, -14, -10, -6, -2, 2, 6, 10, 14, 18, 22, 26, 29], "eV": [-0.16, -0.11, -0.05, 0.0, 0.05, 0.15, 0.21, 0.15, 0.07, -0.08, -0.17, -0.2, -0.21, -0.2, -0.18]}, "why_null": ["For r²SCAN's shift, HSE06's shift and a shift in sites: the doped cell has a partly filled band or bent bands, so that the shift depends on where it's read."], "structures": {"about": "Cartesian positions in Å, both relaxed in r²SCAN. The doped one has the lowest site at the interface, and began from PET-MAD's relaxed structure. Atoms count from 1.", "cell": [[7.6995, 0.0, 0.0], [-3.8497, 6.668, 0.0], [0.0, 0.0, 58.1917]], "boundary_z": 27.82, "clean": ["Si 0.001 -0.001 0.702", "Si -1.924 3.333 0.703", "Si 3.851 0.000 0.702", "Si 1.926 3.333 0.702", "Si 0.001 2.222 1.483", "Si -1.924 5.556 1.483", "Si 3.851 2.222 1.483", "Si 1.926 5.556 1.483", "Si 0.001 2.222 3.841", "Si -1.924 5.556 3.841", "Si 3.850 2.222 3.841", "Si 1.925 5.556 3.841", "Si 1.926 1.111 4.627", "Si 0.001 4.445 4.627", "Si 5.775 1.111 4.627", "Si 3.850 4.445 4.627", "Si 1.925 1.111 6.984", "Si 0.000 4.445 6.984", "Si 5.774 1.111 6.983", "Si 3.850 4.445 6.983", "Si 0.000 0.000 7.769", "Si -1.925 3.334 7.769", "Si 3.850 0.000 7.769", "Si 1.925 3.334 7.769", "Si -0.001 0.000 10.125", "Si -1.926 3.334 10.125", "Si 3.849 0.000 10.125", "Si 1.924 3.334 10.125", "Si 0.000 2.223 10.910", "Si -1.925 5.557 10.911", "Si 3.849 2.223 10.911", "Si 1.924 5.557 10.911", "Si -0.001 2.223 13.267", "Si -1.926 5.557 13.267", "Si 3.848 2.223 13.267", "Si 1.924 5.557 13.267", "Si 1.924 1.112 14.052", "Si -0.001 4.446 14.052", "Si 5.774 1.112 14.052", "Si 3.849 4.446 14.052", "Si 1.923 1.112 16.409", "Si -0.002 4.446 16.409", "Si 5.773 1.112 16.409", "Si 3.848 4.446 16.409", "Si -0.001 0.001 17.194", "Si -1.926 3.335 17.194", "Si 3.848 0.001 17.194", "Si 1.923 3.335 17.194", "Si -0.002 0.001 19.551", "Si -1.927 3.335 19.551", "Si 3.848 0.001 19.551", "Si 1.923 3.335 19.551", "Si -0.002 2.224 20.336", "Si -1.927 5.558 20.336", "Si 3.848 2.224 20.336", "Si 1.923 5.558 20.336", "Si -0.003 2.224 22.693", "Si -1.928 5.558 22.693", "Si 3.847 2.224 22.693", "Si 1.922 5.558 22.693", "Si 1.922 1.113 23.478", "Si -0.002 4.447 23.478", "Si 5.772 1.113 23.478", "Si 3.847 4.447 23.478", "Si 1.922 1.113 25.837", "Si -0.003 4.447 25.837", "Si 5.772 1.113 25.837", "Si 3.847 4.447 25.837", "Si -0.003 0.001 26.617", "Si -1.927 3.335 26.617", "Si 3.847 0.002 26.617", "Si 1.922 3.335 26.617", "Ge -0.003 0.001 29.015", "Ge -1.927 3.336 29.015", "Ge 3.847 0.002 29.015", "Ge 1.922 3.335 29.015", "Ge -0.002 2.224 29.899", "Ge -1.927 5.558 29.899", "Ge 3.847 2.224 29.899", "Ge 1.922 5.558 29.899", "Ge -0.003 2.223 32.340", "Ge -1.928 5.557 32.340", "Ge 3.847 2.224 32.340", "Ge 1.922 5.558 32.340", "Ge 1.923 1.112 33.221", "Ge -0.002 4.446 33.221", "Ge 5.772 1.112 33.221", "Ge 3.847 4.446 33.221", "Ge 1.923 1.112 35.664", "Ge -0.002 4.446 35.665", "Ge 5.772 1.112 35.664", "Ge 3.847 4.446 35.664", "Ge -0.002 0.001 36.546", "Ge -1.927 3.335 36.546", "Ge 3.848 0.001 36.546", "Ge 1.923 3.334 36.546", "Ge -0.002 0.001 38.989", "Ge -1.926 3.334 38.990", "Ge 3.848 0.000 38.990", "Ge 1.924 3.334 38.990", "Ge -0.001 2.223 39.871", "Ge -1.926 5.557 39.871", "Ge 3.849 2.223 39.871", "Ge 1.924 5.557 39.871", "Ge -0.001 2.222 42.315", "Ge -1.926 5.557 42.315", "Ge 3.849 2.223 42.315", "Ge 1.924 5.556 42.315", "Ge 1.925 1.111 43.196", "Ge -0.001 4.445 43.196", "Ge 5.774 1.111 43.196", "Ge 3.849 4.445 43.196", "Ge 1.925 1.111 45.640", "Ge 0.000 4.445 45.640", "Ge 5.775 1.111 45.640", "Ge 3.850 4.445 45.640", "Ge 0.000 -0.001 46.521", "Ge -1.925 3.333 46.522", "Ge 3.850 -0.001 46.521", "Ge 1.925 3.334 46.522", "Ge 0.001 -0.001 48.965", "Ge -1.924 3.333 48.965", "Ge 3.850 -0.001 48.965", "Ge 1.925 3.333 48.965", "Ge 0.001 2.222 49.847", "Ge -1.924 5.556 49.847", "Ge 3.851 2.221 49.847", "Ge 1.926 5.556 49.847", "Ge 0.001 2.222 52.290", "Ge -1.924 5.556 52.290", "Ge 3.850 2.222 52.290", "Ge 1.926 5.556 52.290", "Ge 1.926 1.110 53.171", "Ge 0.001 4.444 53.171", "Ge 5.776 1.111 53.171", "Ge 3.851 4.444 53.171", "Ge 1.926 1.111 55.612", "Ge 0.001 4.445 55.612", "Ge 5.775 1.111 55.612", "Ge 3.851 4.445 55.612", "Ge 0.001 -0.001 56.497", "Ge -1.924 3.333 56.497", "Ge 3.851 -0.001 56.497", "Ge 1.926 3.333 56.497"], "doped": ["Si 0.008 -0.007 0.705", "Si -1.917 3.327 0.705", "Si 3.858 -0.007 0.705", "Si 1.933 3.327 0.705", "Si 0.008 2.216 1.483", "Si -1.917 5.550 1.484", "Si 3.858 2.216 1.483", "Si 1.933 5.550 1.483", "Si 0.008 2.216 3.840", "Si -1.917 5.550 3.840", "Si 3.858 2.216 3.840", "Si 1.933 5.550 3.840", "Si 1.933 1.104 4.624", "Si 0.008 4.438 4.624", "Si 5.783 1.104 4.624", "Si 3.858 4.438 4.624", "Si 1.933 1.105 6.980", "Si 0.008 4.439 6.980", "Si 5.782 1.105 6.980", "Si 3.858 4.439 6.979", "Si 0.008 -0.007 7.763", "Si -1.917 3.327 7.763", "Si 3.858 -0.007 7.763", "Si 1.933 3.327 7.763", "Si 0.007 -0.007 10.118", "Si -1.917 3.327 10.118", "Si 3.857 -0.007 10.119", "Si 1.932 3.327 10.118", "Si 0.008 2.216 10.901", "Si -1.917 5.550 10.902", "Si 3.858 2.216 10.902", "Si 1.933 5.550 10.902", "Si 0.007 2.216 13.256", "Si -1.918 5.550 13.258", "Si 3.857 2.216 13.258", "Si 1.932 5.550 13.258", "Si 1.932 1.105 14.041", "Si 0.007 4.438 14.041", "Si 5.783 1.105 14.041", "Si 3.857 4.438 14.042", "Si 1.931 1.105 16.396", "Si 0.007 4.438 16.396", "Si 5.782 1.105 16.396", "Si 3.856 4.439 16.398", "Si 0.007 -0.006 17.181", "Si -1.918 3.327 17.181", "Si 3.857 -0.007 17.177", "Si 1.931 3.327 17.181", "Si 0.006 -0.006 19.537", "Si -1.918 3.328 19.537", "Si 3.856 -0.006 19.530", "Si 1.930 3.328 19.537", "Si 0.006 2.216 20.323", "Si -1.916 5.551 20.317", "Si 3.856 2.214 20.318", "Si 1.930 5.552 20.318", "Si 0.006 2.217 22.680", "Si -1.915 5.552 22.672", "Si 3.856 2.213 22.672", "Si 1.930 5.552 22.672", "Si 1.932 1.105 23.463", "Si 0.008 4.441 23.463", "Si 5.780 1.104 23.464", "Si 3.858 4.439 23.444", "Si 1.929 1.107 25.822", "Si 0.006 4.438 25.823", "Si 5.782 1.107 25.823", "Si 3.857 4.439 25.793", "Si 0.005 -0.017 26.597", "Si -1.928 3.335 26.598", "Si 3.855 -0.005 26.605", "Si 1.941 3.335 26.597", "Ge 0.007 0.029 28.985", "Ge -1.886 3.311 28.986", "Ge 3.852 -0.003 29.008", "Ge 1.903 3.311 28.985", "Ga -0.001 2.223 29.920", "Ge -1.947 5.541 29.867", "Ge 3.853 2.247 29.867", "Ge 1.941 5.546 29.872", "Ge 0.002 2.222 32.323", "Ge -1.918 5.559 32.315", "Ge 3.852 2.215 32.315", "Ge 1.921 5.559 32.319", "Ge 1.917 1.116 33.220", "Ge -0.002 4.438 33.222", "Ge 5.780 1.117 33.222", "Ge 3.849 4.445 33.200", "Ge 1.936 1.105 35.659", "Ge 0.001 4.455 35.661", "Ge 5.767 1.105 35.661", "Ge 3.851 4.445 35.646", "Ge -0.002 0.002 36.540", "Ge -1.928 3.336 36.541", "Ge 3.847 0.001 36.570", "Ge 1.922 3.335 36.540", "Ge 0.003 -0.003 38.983", "Ge -1.923 3.333 38.983", "Ge 3.852 -0.002 39.005", "Ge 1.929 3.333 38.982", "Ge -0.001 2.223 39.871", "Ge -1.929 5.555 39.880", "Ge 3.849 2.227 39.880", "Ge 1.928 5.555 39.879", "Ge 0.004 2.220 42.314", "Ge -1.923 5.553 42.320", "Ge 3.854 2.222 42.320", "Ge 1.931 5.552 42.319", "Ge 1.926 1.110 43.204", "Ge 0.002 4.443 43.203", "Ge 5.777 1.110 43.203", "Ge 3.851 4.444 43.211", "Ge 1.930 1.108 45.645", "Ge 0.005 4.441 45.645", "Ge 5.780 1.108 45.644", "Ge 3.855 4.441 45.650", "Ge 0.004 -0.002 46.532", "Ge -1.920 3.331 46.531", "Ge 3.853 -0.003 46.529", "Ge 1.928 3.330 46.532", "Ge 0.006 -0.004 48.973", "Ge -1.918 3.329 48.972", "Ge 3.856 -0.005 48.971", "Ge 1.931 3.329 48.973", "Ge 0.005 2.218 49.857", "Ge -1.919 5.552 49.855", "Ge 3.855 2.218 49.855", "Ge 1.930 5.552 49.855", "Ge 0.007 2.217 52.298", "Ge -1.918 5.551 52.296", "Ge 3.857 2.217 52.296", "Ge 1.932 5.551 52.296", "Ge 1.932 1.106 53.178", "Ge 0.007 4.440 53.178", "Ge 5.781 1.106 53.178", "Ge 3.857 4.440 53.177", "Ge 1.933 1.105 55.617", "Ge 0.008 4.439 55.617", "Ge 5.782 1.105 55.617", "Ge 3.857 4.439 55.616", "Ge 0.008 -0.006 56.500", "Ge -1.917 3.328 56.501", "Ge 3.857 -0.006 56.501", "Ge 1.933 3.328 56.500"]}, "run_times": ["r²SCAN relaxation in our DFT code, 21 runs (144 atoms): 101 to 333 s each on 16 vCPUs (AMD EPYC).", "search of the dopant's sites with the learned potential PET-MAD (144 atoms): 332 s on 16 vCPUs (AMD EPYC).", "r²SCAN single point in our DFT code, 20 runs (2 to 144 atoms): 4 to 254 s each on 16 vCPUs (AMD EPYC).", "r²SCAN single point in our DFT code, 9 runs (144 atoms): 250 to 448 s each on 32 vCPUs (AMD EPYC).", "HSE06 single point in our DFT code (144 atoms): 297 s on 60 vCPUs (Intel Xeon).", "HSE06 single point in our DFT code, 4 runs (144 atoms): 169 to 290 s each on 32 vCPUs (AMD EPYC).", "HSE06 single point in our DFT code, 7 runs (2 to 144 atoms): 5 to 212 s each on 16 vCPUs (AMD EPYC).", "r²SCAN band edges of a bulk crystal in our DFT code, 4 runs (2 atoms): 3 to 5 s each on 16 vCPUs (AMD EPYC).", "HSE06 band edges of a bulk crystal in our DFT code, 2 runs (2 atoms): 6 to 8 s each on 16 vCPUs (AMD EPYC)."]}